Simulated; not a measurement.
{"subject": "A step of wet etching: the Si–Ge bond of SiH₂(GeH₃)–GeH₃, attacked in water by HOCl, as an oxidant, with 3 further water molecules", "context": "The cluster is a free molecule that stands for one site of SiGe, with no lattice to hold it. The etchant is met in hypochlorite baths. Clusters and etchants are crossed systematically, so this needn't be a workable etch, and one step's rate isn't a film's etch rate.", "cluster_smiles": "[GeH3][SiH2:1][GeH3:2]", "etchant_smiles": "[OH:3][Cl:4]", "numbered_atoms": "1 is the centre, 2 leaves it, and 3 or an atom like it attacks, and parts from 4. Protons on N, O, S and halogens are free to move, so the names are of the starting forms.", "total_charge": 0, "method": {"search": "A learned potential (OrbMol-v2), with a correction for the solvent that we fitted to DFT, searched at random for the complexes, intermediates and saddles, with protons passing directly or by way of the other molecules. It kept only paths on which the named etchant breaks the named bond, though a water may bind the centre too, and which leave the cluster's other bonds whole. So an attack by another of the molecules, on another bond or on a capping group may be faster. Most of that search ran on a quicker network that we taught to copy the potential, which then refined the lowest. All structures are closed shells, so no path by way of radicals, or of the solid's own electrons and holes, was searched.", "structures_and_vibrations": "B3LYP-D4 in PySCF, in a C-PCM continuum of water with SMD's radii (but at least 2 Å for metals), then converged the lowest candidates, followed each saddle downhill to both its ends by relaxations in short steps, and gave the vibrations, by differences of its forces. Its basis is def2-SVP on H to F, and def2-TZVP on heavier atoms without the main groups' f functions, with diffuse functions on N, chalcogens and halogens. Every structure, vibration and energy here is from DFT or beyond. ", "energies": "Final energies are single points by PySCF, in the def2-TZVPD basis with density fitting, in SMD's continuum of water at 25 °C, with SMD18's radii for Br and I and at least 2 Å for each metal. Elements past Kr have def2's scalar-relativistic core potentials, and there is no other relativity, no spin–orbit coupling and no counterpoise correction. The second continuum is C-PCM, with 1.2 times the van der Waals radii (1.32 Å for H, and at least 2.4 Å for metals) and no surface tensions. The values in a vacuum are on the same structures. There most ions with two or more negative charges don't bind their last electrons, which only the basis holds in. CCSD(T) is a composite estimate of its basis limit in a vacuum, with ωB97M-V's solvation energy added: Hartree–Fock in quadruple zeta, MP2's correlation extrapolated from triple and quadruple zeta (both by PySCF), and Psi4's DLPNO-CCSD(T) less its local MP2 in triple zeta, with its normal cut-offs, but for a tight one on pairs and looser ones on triples. The bases are jun-cc-pV(n+d)Z for H, B to F and Al to Cl, cc-pwCVnZ for the d block, and aug-cc-pwCVnZ less its highest diffuse shell for the heavier p block, with core potentials from Cu on. The d block's outer cores and the heavier p block's d shells are correlated, and other cores are frozen. On 14 small reactions of ours, the local approximation was 0.014 eV (0.6% of their mean size) from canonical CCSD(T) on average, and at most 0.04 eV (3%), and bound every complex a little too weakly.", "charges_and_bond_orders": "Charges, Wiberg's bond orders (both in intrinsic atomic orbitals) and frontier levels are ωB97M-V's in SMD. Atoms are numbered by their lines in that point's own structure, and angles are in degrees.", "free_energies": "A free energy adds to each method's energy the zero-point and thermal terms of a rigid rotor and harmonic oscillator, with Grimme's free-rotor entropy for soft modes, at 1 mol/L. Each state is the lowest arrangement that was found for it, with no symmetry number or entropy of conformers, so values are for one bond. Changes of conformer and of hydrogen bonds, the moves of protons away from an intermediate's centre or within the reactants' and products' complexes, and a metal's uptake of water are all taken to be fast.", "barriers_and_rates": "The barrier is the largest rise in free energy along the path, from the separate reactants, their complex, or any intermediate that is reached before that rise's top. B3LYP-D4, with estimated thermal terms, judges which minima off the path are so reached. But where such a minimum seemed deep enough to raise the barrier, and its way in lay within about 30 kJ/mol of that top, ωB97M-V at 25 °C settles it for all methods. Every method's barrier is along the path that is lowest by ωB97M-V, which needn't be its own lowest. Rates are Eyring's, with no tunnelling or recrossing. The continuum is that of pure water at 25 °C at every temperature, which is a rough stand-in for a hot or concentrated bath, and its own entropy is counted in the energy. Bringing molecules together costs a gas's entropy here, so a barrier from the separate reactants probably grows too fast with temperature, by roughly 15 kJ/mol in 100 K, and these rates give no reliable activation energy."}, "known_errors": "These calculations missed their check against measurements, in every method. On 31 measured rates of molecules in water, ωB97M-V's barriers are 13 kJ/mol (17%) off on average, which is over a hundredfold in rate. It orders 49 of 53 clearly different pairs of molecules' rates rightly, but its differences are about as far off as the measured ones are large. Against 19 etch rates of Si, Ge and their compounds, each taken as one site's barrier, it's 27 kJ/mol (30%) off, and orders only 16 of 21 clear pairs rightly, so it doesn't predict selectivities. Its 22 activation energies are 30 kJ/mol (51%) too low on average. No molecule tested an oxidation, fluoride's attack on Si, or any bond of Si or Ge but Si–O, and nothing tested HfO₂, ZrO₂, a low-k film or any III–V compound but AlN. For bonds of Ge, ωB97M-V rightly makes SiGe slower than Si in TMAH, but with a barrier 40 kJ/mol (46%) too high. That of Ge in H₂O₂ is 57 (83%) too high, which wrongly makes it slower than Si there, though it really etches far faster. The products' complex is the lowest oxidised form that was found, which may lie further steps beyond the last saddle. The search sought only the transfer of the oxidant's O, and not of its Cl, which may be much faster. In our own tests, three new searches in place of the one, with an earlier and less thorough way of following them up, moved 102 barriers by 4 kJ/mol (6%) on average, 13 of them by over 10, and by at most 26. Converging and vibrating the structures again in a triple-zeta basis on every atom moved 21 smaller cases' barriers by 1.2 kJ/mol (1.4%) on average, and by at most 4. The forces leave out the grid's response. Adding it, on a finer grid, moved 34 structures' free energies by 0.3 kJ/mol on average (0.4% of a typical barrier), and by at most 3.", "separate_reactants": {"about": "The zero of every level is the cluster alone at 1 mol/L, and the etchant together with its waters at 1 mol/L, each in the continuum.", "cluster": {"centre": "Si2", "centre's_charge": 0.28, "centre's_neighbours": [{"atoms": "Si2–Ge3", "group": "GeH₃, which leaves", "length_ang": 2.39, "bond_order": 1.0, "charge": 0.23}, {"atoms": "Si2–Ge1", "group": "GeH₃", "length_ang": 2.391, "bond_order": 1.0, "charge": 0.23, "angle_from_the_leaving_atom": 111}, {"atoms": "Si2–H7", "group": "H", "length_ang": 1.488, "bond_order": 0.96, "charge": -0.12, "angle_from_the_leaving_atom": 110}, {"atoms": "Si2–H8", "group": "H", "length_ang": 1.488, "bond_order": 0.96, "charge": -0.12, "angle_from_the_leaving_atom": 109}], "highest_filled_eV": -9.557, "lowest_empty_eV": 1.316}, "etchant_with_its_waters": {"molecules": "HOCl + 3 H₂O", "highest_filled_eV": -10.397}}, "mechanism": "oxidation in one step", "lowest_path_found": [{"point": "the reactants' complex", "molecules": "Ge₂SiH₈ + HOCl + 3 H₂O", "free_energy_at_25_C_kJ_per_mol": {"ωB97M-V": 25.9, "PBE0-D3(BJ)": 25.1, "r²SCAN-D4": 26.0, "LC-ωPBE-D3(BJ)": 24.5, "ωB97M-V in C-PCM": 37.6}, "energy_without_thermal_terms_by_ωB97M-V_kJ_per_mol": -23.9, "centre": "Si2", "centre's_charge": 0.28, "centre's_neighbours": [{"atoms": "Si2–Ge3", "group": "GeH₃, which leaves", "length_ang": 2.391, "bond_order": 1.0, "charge": 0.23}, {"atoms": "Si2–Ge1", "group": "GeH₃", "length_ang": 2.392, "bond_order": 1.0, "charge": 0.23, "angle_from_the_leaving_atom": 110}, {"atoms": "Si2–H12", "group": "H", "length_ang": 1.488, "bond_order": 0.96, "charge": -0.11, "angle_from_the_leaving_atom": 110}, {"atoms": "Si2–H13", "group": "H", "length_ang": 1.485, "bond_order": 0.96, "charge": -0.12, "angle_from_the_leaving_atom": 110}], "imaginary_modes_counted_as_real_per_cm": ["11i"]}, {"point": "saddle 1", "what": "Between the two ends of its descents, Si2–O4 forms, Ge3–O4 forms, Si2–Ge3 breaks, O4–Cl5 breaks and H17 moves from O4 to O8.", "unstable_mode_per_cm": "366i", "that_mode_mostly_changes": ["O4–Cl5", "Ge3–O4", "Si2–O4"], "free_energy_at_25_C_kJ_per_mol": {"ωB97M-V": 105.9, "PBE0-D3(BJ)": 89.1, "r²SCAN-D4": 68.0, "LC-ωPBE-D3(BJ)": 122.9, "ωB97M-V in C-PCM": 121.2}, "energy_without_thermal_terms_by_ωB97M-V_kJ_per_mol": 55.1, "centre": "Si2", "centre's_charge": 0.52, "centre's_neighbours": [{"atoms": "Si2–Ge3", "group": "GeH₃, which leaves", "length_ang": 2.484, "bond_order": 0.77, "charge": 0.18}, {"atoms": "Si2–Ge1", "group": "GeH₃", "length_ang": 2.397, "bond_order": 0.96, "charge": 0.18, "angle_from_the_leaving_atom": 120}, {"atoms": "Si2–O4", "group": "O(Cl)", "length_ang": 1.85, "bond_order": 0.4, "charge": -0.68, "hydrogen_bonds_accepted": 1, "angle_from_the_leaving_atom": 76}, {"atoms": "Si2–H12", "group": "H", "length_ang": 1.494, "bond_order": 0.91, "charge": -0.17, "angle_from_the_leaving_atom": 126}, {"atoms": "Si2–H13", "group": "H", "length_ang": 1.542, "bond_order": 0.78, "charge": -0.24, "angle_from_the_leaving_atom": 84}], "other_changing_bonds": [{"atoms": "Ge3–O4", "length_ang": 2.707, "bond_order": 0.12}, {"atoms": "O4–Cl5", "length_ang": 1.864, "bond_order": 0.83}, {"atoms": "O4–H17", "length_ang": 1.55, "bond_order": 0.18}, {"atoms": "O8–H17", "length_ang": 1.029, "bond_order": 0.65}], "other_imaginary_modes_counted_as_real_per_cm": ["30i"]}, {"point": "the products' complex", "molecules": "GeSiH₆O + GeH₃Cl + 3 H₂O", "free_energy_at_25_C_kJ_per_mol": {"ωB97M-V": -347.0, "PBE0-D3(BJ)": -332.5, "r²SCAN-D4": -337.7, "LC-ωPBE-D3(BJ)": -343.7, "ωB97M-V in C-PCM": -335.3}, "energy_without_thermal_terms_by_ωB97M-V_kJ_per_mol": -401.5, "centre": "Si2", "centre's_charge": 0.89, "centre's_neighbours": [{"atoms": "Si2–Ge3", "group": "GeH₃(Cl), which leaves", "length_ang": 4.053, "bond_order": 0, "charge": 0.64}, {"atoms": "Si2–Ge1", "group": "GeH₃", "length_ang": 2.391, "bond_order": 0.96, "charge": 0.18}, {"atoms": "Si2–O4", "group": "OH", "length_ang": 1.661, "bond_order": 0.76, "charge": -0.9, "hydrogen_bonds_accepted": 1}, {"atoms": "Si2–H12", "group": "H", "length_ang": 1.49, "bond_order": 0.89, "charge": -0.18}, {"atoms": "Si2–H13", "group": "H", "length_ang": 1.485, "bond_order": 0.92, "charge": -0.15}]}], "barrier": {"at_25_C_kJ_per_mol": {"ωB97M-V": 105.9, "PBE0-D3(BJ)": 89.1, "r²SCAN-D4": 68.0, "LC-ωPBE-D3(BJ)": 122.9, "ωB97M-V in C-PCM": 121.2}, "range_over_the_methods_kJ_per_mol": 54.9, "that_range_as_percent_of_ωB97M-V's_barrier": 52, "by_ωB97M-V_it_runs": "from the separate reactants to saddle 1", "its_parts_by_ωB97M-V_kJ_per_mol": {"energy_in_a_vacuum": 95.1, "the_continuum": -40.1, "zero_point_energy": -0.3, "thermal_enthalpy": 1.6, "minus_T_times_entropy": 49.6}, "the_same_rise_by_the_structures'_B3LYP-D4_kJ_per_mol": 91.2}, "rates": [{"celsius": 25, "barrier_by_ωB97M-V_kJ_per_mol": 105.9, "log10_of_the_rate_per_second_with_1_mol_per_L_of_etchant": {"ωB97M-V": -5.8, "PBE0-D3(BJ)": -2.8, "r²SCAN-D4": 0.9, "LC-ωPBE-D3(BJ)": -8.7, "ωB97M-V in C-PCM": -8.4}, "log10_of_the_dilute_rate_constant_from_the_separate_reactants_by_ωB97M-V_L_per_mol_s": -5.8}, {"celsius": 80, "barrier_by_ωB97M-V_kJ_per_mol": 115.6, "log10_of_the_rate_per_second_with_1_mol_per_L_of_etchant": {"ωB97M-V": -4.2, "PBE0-D3(BJ)": -1.7, "r²SCAN-D4": 1.4, "LC-ωPBE-D3(BJ)": -6.7, "ωB97M-V in C-PCM": -6.5}}], "another_path": {"mechanism": "oxidation in several steps", "points": ["the reactants' complex", {"point": "saddle 2", "what": "Between the two ends of its descents, Si2–O4 forms, H18 moves from O4 to O6 and H20 moves from O6 to O7.", "unstable_mode_per_cm": "86i", "that_mode_mostly_changes": ["Si2–O4"], "free_energy_at_25_C_kJ_per_mol": {"ωB97M-V": 91.5, "PBE0-D3(BJ)": 84.3, "r²SCAN-D4": 75.5, "LC-ωPBE-D3(BJ)": 94.5, "ωB97M-V in C-PCM": 98.7}, "energy_without_thermal_terms_by_ωB97M-V_kJ_per_mol": 39.6, "centre": "Si2", "centre's_charge": 0.44, "centre's_neighbours": [{"atoms": "Si2–Ge3", "group": "GeH₃, which leaves", "length_ang": 2.397, "bond_order": 0.96, "charge": 0.2}, {"atoms": "Si2–Ge1", "group": "GeH₃", "length_ang": 2.463, "bond_order": 0.86, "charge": 0.1, "angle_from_the_leaving_atom": 97}, {"atoms": "Si2–O4", "group": "O(Cl)", "length_ang": 2.205, "bond_order": 0.2, "charge": -0.7, "hydrogen_bonds_accepted": 2, "angle_from_the_leaving_atom": 83}, {"atoms": "Si2–H12", "group": "H", "length_ang": 1.484, "bond_order": 0.93, "charge": -0.14, "angle_from_the_leaving_atom": 120}, {"atoms": "Si2–H13", "group": "H", "length_ang": 1.484, "bond_order": 0.93, "charge": -0.14, "angle_from_the_leaving_atom": 119}], "other_changing_bonds": [{"atoms": "O4–H18", "length_ang": 1.631, "bond_order": 0.15}, {"atoms": "O6–H20", "length_ang": 1.423, "bond_order": 0.25}, {"atoms": "O7–H20", "length_ang": 1.07, "bond_order": 0.58}]}, {"point": "intermediate 1", "what": "an adduct", "molecules": "Ge₂SiH₈OCl⁻ + H₃O⁺ + 2 H₂O", "free_energy_at_25_C_kJ_per_mol": {"ωB97M-V": 91.1, "PBE0-D3(BJ)": 83.6, "r²SCAN-D4": 72.5, "LC-ωPBE-D3(BJ)": 97.7, "ωB97M-V in C-PCM": 98.9}, "energy_without_thermal_terms_by_ωB97M-V_kJ_per_mol": 38.0, "centre": "Si2", "centre's_charge": 0.5, "centre's_neighbours": [{"atoms": "Si2–Ge3", "group": "GeH₃, which leaves", "length_ang": 2.409, "bond_order": 0.93, "charge": 0.18}, {"atoms": "Si2–Ge1", "group": "GeH₃", "length_ang": 2.502, "bond_order": 0.8, "charge": 0.06, "angle_from_the_leaving_atom": 93}, {"atoms": "Si2–O4", "group": "O(Cl)", "length_ang": 2.0, "bond_order": 0.3, "charge": -0.69, "hydrogen_bonds_accepted": 2, "angle_from_the_leaving_atom": 85}, {"atoms": "Si2–H12", "group": "H", "length_ang": 1.489, "bond_order": 0.91, "charge": -0.16, "angle_from_the_leaving_atom": 121}, {"atoms": "Si2–H13", "group": "H", "length_ang": 1.489, "bond_order": 0.91, "charge": -0.16, "angle_from_the_leaving_atom": 121}]}, {"point": "saddle 3", "what": "Between the two ends of its descents, Ge3–O4 forms, Si2–Ge3 breaks and O4–Cl5 breaks.", "unstable_mode_per_cm": "318i", "that_mode_mostly_changes": ["O4–Cl5", "Ge3–O4", "Si2–O4"], "free_energy_at_25_C_kJ_per_mol": {"ωB97M-V": 114.4, "PBE0-D3(BJ)": 95.9, "r²SCAN-D4": 68.5, "LC-ωPBE-D3(BJ)": 134.4, "ωB97M-V in C-PCM": 121.4}, "energy_without_thermal_terms_by_ωB97M-V_kJ_per_mol": 60.6, "centre": "Si2", "centre's_charge": 0.59, "centre's_neighbours": [{"atoms": "Si2–Ge3", "group": "GeH₃, which leaves", "length_ang": 2.471, "bond_order": 0.8, "charge": 0.17}, {"atoms": "Si2–Ge1", "group": "GeH₃", "length_ang": 2.514, "bond_order": 0.78, "charge": 0.06, "angle_from_the_leaving_atom": 88}, {"atoms": "Si2–O4", "group": "O(Cl)", "length_ang": 1.822, "bond_order": 0.42, "charge": -0.67, "hydrogen_bonds_accepted": 2, "angle_from_the_leaving_atom": 79}, {"atoms": "Si2–H12", "group": "H", "length_ang": 1.492, "bond_order": 0.9, "charge": -0.17, "angle_from_the_leaving_atom": 123}, {"atoms": "Si2–H13", "group": "H", "length_ang": 1.493, "bond_order": 0.9, "charge": -0.17, "angle_from_the_leaving_atom": 124}], "other_changing_bonds": [{"atoms": "Ge3–O4", "length_ang": 2.763, "bond_order": 0.1}, {"atoms": "O4–Cl5", "length_ang": 1.869, "bond_order": 0.83}]}, "the products' complex"], "barrier_at_25_C_kJ_per_mol": {"ωB97M-V": 114.4, "PBE0-D3(BJ)": 95.9, "r²SCAN-D4": 75.5, "LC-ωPBE-D3(BJ)": 134.4, "ωB97M-V in C-PCM": 121.4}}, "net_reaction": {"about": "That bond's reaction with the neutral reagent, between separate molecules in the continuum with no explicit water, each at 1 mol/L but for water, which is pure. The path's own products may differ from these, as by taking up water. Against eight measured equilibria, ωB97M-V's net reactions are 28 kJ/mol (109%) too favourable for the four in which HF replaces a borate's OH, and 6 (47%) off on average for the rest.", "smiles": "OCl + [GeH3][SiH2][GeH3] >> Cl + [GeH3][O][SiH2][GeH3]", "free_energy_at_25_C_kJ_per_mol": {"ωB97M-V": -333.4, "PBE0-D3(BJ)": -313.2, "r²SCAN-D4": -325.9, "LC-ωPBE-D3(BJ)": -331.0, "CCSD(T)": -333.9, "ωB97M-V in C-PCM": -333.4}, "energy_without_thermal_terms_by_ωB97M-V_kJ_per_mol": -336.7}, "starts_in_the_search": 8489, "series": ["Si–GeH₃, with H or GeH₃ on the centre, in which what changes is the number of GeH₃ groups on the centre", "Si(GeH₃)–GeH₃, with H or OH on the centre, in which what changes is the number of OH groups on the centre", "Si(GeH₃)–GeH₃, with H or F on the centre, in which what changes is the number of F groups on the centre", "MH₂ with two M′H₃ groups, one of which leaves, in which what changes is the elements M and M′", "SiH₂(GeH₃)–GeH₃ with each etchant"], "structures_ang": {"the separate cluster": ["Ge -1.961 -0.333 0.190", "Si 0.163 0.576 0.803", "Ge 1.845 -0.081 -0.761", "H -2.370 0.162 -1.212", "H -1.897 -1.874 0.157", "H -3.062 0.081 1.189", "H 0.534 0.108 2.167", "H 0.075 2.062 0.844", "H 1.973 -1.617 -0.805", "H 3.225 0.506 -0.394", "H 1.476 0.410 -2.177"], "the reactants' complex": ["Ge 0.128 0.355 -2.712", "Si -0.879 -1.202 -1.201", "Ge 0.759 -2.746 -0.395", "O 0.140 -0.474 2.358", "Cl 0.955 -0.600 3.850", "O -0.263 2.748 0.238", "O 1.666 0.941 0.849", "O -1.843 1.535 2.152", "H 1.549 0.728 -2.242", "H 0.238 -0.251 -4.127", "H -0.698 1.657 -2.807", "H -1.962 -1.945 -1.901", "H -1.495 -0.471 -0.064", "H 2.019 -2.001 0.087", "H 0.221 -3.598 0.774", "H 1.182 -3.706 -1.529", "H 0.788 0.041 1.752", "H -0.644 2.632 -0.646", "H -0.926 2.361 0.861", "H 1.024 1.623 0.517", "H 1.964 0.456 0.063", "H -2.668 1.153 1.817", "H -1.254 0.766 2.306"], "saddle 1": ["Ge 1.632 0.220 -1.488", "Si 0.151 -1.650 -1.252", "Ge -2.265 -1.289 -0.797", "O 0.022 -1.695 0.593", "Cl 1.488 -2.246 1.603", "O 1.814 1.613 2.455", "O -1.389 2.188 0.012", "O -0.431 0.559 1.763", "H 0.839 1.504 -1.853", "H 2.635 0.016 -2.652", "H 2.479 0.585 -0.245", "H 0.846 -2.971 -1.302", "H -0.279 -1.632 -2.733", "H -2.704 -0.153 -1.759", "H -2.845 -0.948 0.595", "H -2.976 -2.581 -1.276", "H -0.257 -0.341 1.295", "H 2.455 1.423 1.750", "H 2.194 1.213 3.254", "H -0.790 2.151 -0.754", "H -2.246 1.884 -0.331", "H 0.465 0.959 2.052", "H -0.837 1.193 1.068"], "the products' complex": ["Ge 3.351 -0.528 -0.241", "Si 1.396 -1.725 0.442", "Ge -1.075 -0.016 -2.278", "O 0.405 -0.763 1.364", "Cl -2.400 1.766 -2.526", "O -2.350 -0.806 1.571", "O 0.355 1.860 0.963", "O -2.380 1.865 0.871", "H 4.192 -0.087 0.975", "H 2.967 0.737 -1.037", "H 4.239 -1.410 -1.144", "H 0.670 -2.215 -0.763", "H 1.746 -2.908 1.267", "H -0.948 -0.596 -3.689", "H -1.828 -0.915 -1.300", "H 0.231 0.557 -1.727", "H 0.433 0.227 1.209", "H -1.370 -0.907 1.543", "H -2.594 -0.953 2.497", "H 0.696 2.031 0.072", "H -0.629 1.964 0.887", "H -2.636 1.913 -0.065", "H -2.471 0.909 1.112"], "saddle 2": ["Ge -0.360 -3.931 1.043", "Si 0.477 -1.716 0.365", "Ge -1.643 -0.597 0.402", "O 1.230 0.268 -0.231", "Cl 2.929 0.330 -0.428", "O 0.609 2.406 1.171", "O -0.234 3.542 -0.873", "O 0.164 1.527 -2.304", "H -1.372 -4.582 0.053", "H 0.767 -4.999 1.192", "H -1.096 -3.963 2.415", "H 1.072 -2.128 -0.931", "H 1.422 -1.525 1.494", "H -2.646 -1.403 -0.456", "H -1.689 0.865 -0.085", "H -2.184 -0.618 1.851", "H -0.109 2.201 1.791", "H 0.849 1.531 0.729", "H 0.347 4.287 -1.108", "H 0.107 3.134 0.056", "H -0.069 2.761 -1.566", "H 0.834 1.642 -2.996", "H 0.594 0.966 -1.587"], "intermediate 1": ["Ge -0.312 -3.850 1.019", "Si 0.576 -1.626 0.297", "Ge -1.590 -0.580 0.435", "O 1.211 0.184 -0.269", "Cl 2.906 0.309 -0.587", "O 0.684 2.386 1.185", "O -0.313 3.512 -0.812", "O 0.014 1.516 -2.286", "H -1.395 -4.499 0.099", "H 0.795 -4.953 1.096", "H -0.969 -3.908 2.436", "H 1.102 -2.154 -0.991", "H 1.544 -1.549 1.426", "H -2.107 -0.736 1.886", "H -2.570 -1.370 -0.465", "H -1.730 0.911 0.062", "H 0.016 2.196 1.864", "H 0.879 1.509 0.749", "H 0.231 4.272 -1.084", "H 0.092 3.117 0.084", "H -0.182 2.736 -1.518", "H 0.470 0.933 -1.616", "H 0.648 1.644 -3.009"], "saddle 3": ["Ge 0.023 -3.867 0.648", "Si 0.862 -1.566 0.081", "Ge -1.447 -0.732 0.361", "O 1.074 0.210 -0.267", "Cl 2.798 0.782 -0.706", "O 0.461 2.251 1.454", "O -0.614 3.526 -0.413", "O -0.282 1.720 -2.121", "H -0.511 -4.065 2.100", "H -1.107 -4.454 -0.252", "H 1.183 -4.908 0.526", "H 1.406 -2.020 -1.233", "H 1.868 -1.603 1.182", "H -1.906 -1.214 1.758", "H -2.292 -1.493 -0.689", "H -1.814 0.763 0.248", "H 0.740 1.450 0.938", "H 1.278 2.654 1.790", "H -0.176 3.060 0.427", "H -1.565 3.638 -0.234", "H -0.511 2.823 -1.193", "H 0.222 1.079 -1.557", "H 0.310 1.965 -2.850"]}, "run_times": ["search by a learned potential (OrbMol-v2) plus a model of solvation, 5 runs (11 to 23 atoms): 15 to 1,367 s each on 16 vCPUs (AMD EPYC, Intel Xeon).", "convergence of saddles, with the descents to their ends, by B3LYP-D4 in C-PCM water, in PySCF, 3 runs (23 atoms): 546 to 902 s each on 8 vCPUs (AMD EPYC, Intel Xeon).", "relaxation of the lowest candidates by B3LYP-D4 in C-PCM water, in PySCF, 4 runs (23 atoms): 86 to 1,031 s each on 8 vCPUs (AMD EPYC, Intel Xeon).", "vibrations by B3LYP-D4 in C-PCM water, in PySCF, 7 runs (23 atoms): 516 to 822 s each on 16 vCPUs (AMD EPYC, Intel Xeon).", "def2-TZVPD single points in PySCF, in four functionals in SMD water, and in ωB97M-V also in C-PCM and a vacuum, 12 runs (2 to 23 atoms): 9 to 833 s each on 4 vCPUs (AMD EPYC, Intel Xeon).", "relaxation of the lowest candidates by B3LYP-D4 in C-PCM water, in PySCF, 5 runs (2 to 12 atoms): 16 to 137 s each on 4 vCPUs (AMD EPYC).", "vibrations by B3LYP-D4 in C-PCM water, in PySCF, 5 runs (2 to 12 atoms): 7 to 320 s each on 4 vCPUs (AMD EPYC).", "search by a learned potential (OrbMol-v2) plus a model of solvation, 2 runs (2 to 3 atoms): 9 to 51 s each on 4 vCPUs (AMD EPYC)."]}